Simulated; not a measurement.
{"material": "amorphous SiO₂/largely crystalline HfO₂ with an oxide layer of 75% P and 25% Li", "family": "dipole layers between amorphous silica and largely crystalline hafnia", "design": {"dopant": "Li", "codopant": "P", "share": 75}, "added_cations_1e14_per_cm2": {"Li": 1.81, "P": 5.44}, "method": "Learned potentials made this structure. NEP89 quenched the two films, and PET-MAD relaxed them, and then, with every mass set to 25 u, melted the middle of the stack at 5000 K, held it at 3200 K for 4.5 ps, cooled it to 1400 K in 9 ps and then to 100 K, and relaxed it. r²SCAN at 500 eV (PAW, Γ point, dipole correction) then relaxed it for up to 12 steps, towards 0.12 eV/Å. Atoms tagged 0 stayed where the potentials put them, and those tagged 2 moved as one body. The undoped stacks' and crystalline oxides' values were calculated beforehand in the DFT code, with the same PAW files. A threshold shift is the vacuum step of a blank, which is the same stack with a layer of HfO₂, less this stack's. In trials with P alone, no chain of bonds joined the silica to the hafnia in 3 of 16 cells. The shift of such a cell is that of two separate faces with the oxide between them, and not of a bonded gate stack.", "check_against_measurements": "This method missed its check: for six elements, differences between mean shifts were 0.32 V off, where 0.25 was allowed and predicting no change gives 0.44. That supports a large change's direction, and not its size. The other quantities are unchecked. No measured shift was compared for Li. No measured shift was compared for P.", "limits": "There is no silicon channel, gate metal or fixed charge, and the layer was put at the interface by hand. The potentials have no explicit long-range electrostatics. PET-MAD's energies favour large dipoles more than r²SCAN's do, so it probably exaggerates differences between layers. The slab's free faces can set its gap. The melt's height is fixed by an assumed volume for each oxide, which the added thickness mostly repeats.", "note": "This is one small glass. Its step scatters from glass to glass by 0.6 to 1.2 V, depending on the layer, so only the mean of many is a prediction. A state's shares are as the DFT code divides it among the atoms, and another division would give other shares.", "zero_of_the_shifts": "The blank only adds HfO₂ to HfO₂, which should shift nothing, yet its vacuum step lies 0.26 ± 0.05 V from that of the stack with no layer, for an unknown cause. So the zero of these shifts is unsure by about that much, and those from the blank were mostly more negative than the measured ones.", "threshold_shift_of_all_cells_V": {"mean": -0.681, "standard_error": 0.123, "cells": 127, "mean_from_the_stack_with_no_layer": -0.417}, "r2SCAN": {"vacuum_step_hafnia_less_silica_eV": -3.568, "slab_gap_eV": 2.25, "highest_filled_state_shares": {"O": 0.93, "Si": 0.04, "Hf": 0.0, "Li": 0.03, "P": 0.0}, "lowest_empty_state_shares": {"O": 0.39, "Si": 0.0, "Hf": 0.61, "Li": 0.0, "P": 0.0}, "threshold_shift_V": 2.203, "largest_force_left_eV_per_angstrom": 0.098, "dopants": {"Li": {"effective_coordination_number": 2.82, "oxygen_bond_angstrom": 1.901, "share_of_its_oxygens_on_Si": 0.4, "share_of_its_oxygens_on_Hf": 0.0}, "P": {"effective_coordination_number": 3.85, "oxygen_bond_angstrom": 1.539, "share_of_its_oxygens_on_Si": 0.04, "share_of_its_oxygens_on_Hf": 0.78}}, "Si_O_Si_bridges": 47, "oxygens_on_one_Si": 3, "O_O_bonds": 0}, "structure_from_the_learned_potentials": {"cell_angstrom": [10.5, 10.5, 30.0], "elements": "O O O O O Si Si O Si Si Si Si O O O O O O Si O O O Si O Si Si O Si Si O O O O O O Si O O O O Si O O O O Si Si Si O O O Si Si Si O O O O O O O Si O O O Si O O Si Si O O Hf O O O Hf Hf O O O O Hf O O Hf O O Hf O Hf O O O Hf O O O O O Hf Hf O O O O O O O Hf O O O O O O O Hf Hf Hf Hf O O O O O Hf O O Hf Hf O O Hf Hf O O Hf Hf O Hf Hf O O O O O O O Li Li P O P O P O O O O P P O O O O P O", "tags": "000111011101001011000011101100111010001100010100101011000010011110001111122112112121112111222211122221122222211211121122211122222212112112111221111111111111111111111111", "positions_angstrom": [[0.65, 7.372, 8.809], [7.923, 1.244, 9.038], [8.606, 9.774, 6.025], [2.219, 3.237, 13.269], [2.788, 9.892, 11.155], [8.009, 6.558, 10.163], [7.054, 9.508, 6.468], [6.84, 6.567, 11.275], [8.255, 2.787, 9.366], [5.658, 5.623, 11.837], [3.577, 5.791, 7.4], [3.295, 9.72, 12.719], [9.646, 9.429, 8.333], [1.666, 3.479, 5.473], [8.923, 7.872, 10.302], [0.365, 2.667, 7.571], [0.41, 4.432, 12.173], [2.601, 6.29, 11.334], [6.63, 6.561, 7.203], [2.725, 1.775, 7.095], [2.504, 6.864, 6.801], [7.392, 6.573, 8.648], [2.526, 2.578, 11.821], [1.355, 1.494, 11.454], [7.053, 3.114, 12.004], [6.426, 0.661, 8.775], [5.6, 0.522, 10.14], [9.587, 4.07, 11.375], [10.016, 9.482, 6.765], [9.395, 3.806, 5.7], [9.658, 2.952, 10.171], [8.993, 5.338, 10.546], [4.919, 10.004, 12.498], [0.58, 0.2, 6.582], [6.53, 1.633, 12.364], [1.262, 1.297, 7.584], [8.175, 3.65, 8.013], [7.003, 2.709, 5.774], [7.056, 3.273, 10.37], [4.798, 5.145, 10.549], [0.353, 3.848, 6.424], [1.536, 0.612, 9.013], [5.041, 6.431, 7.492], [4.005, 1.903, 11.781], [3.737, 4.37, 6.654], [3.137, 6.661, 12.835], [5.783, 1.675, 6.083], [3.136, 2.977, 6.089], [8.566, 3.436, 12.485], [4.432, 2.27, 5.356], [2.772, 0.165, 13.868], [7.929, 3.869, 6.427], [3.19, 5.137, 10.361], [1.491, 0.142, 10.564], [6.676, 9.743, 8.041], [6.801, 7.912, 6.298], [5.627, 1.62, 7.718], [6.175, 0.134, 5.641], [4.744, 6.423, 12.882], [0.434, 5.36, 7.041], [0.163, 8.031, 6.348], [10.185, 8.508, 9.544], [0.338, 9.501, 10.635], [6.139, 4.288, 12.615], [2.917, 8.203, 13.167], [0.928, 6.899, 7.254], [2.892, 5.455, 8.831], [7.207, 5.324, 6.316], [5.25, 0.865, 11.694], [1.121, 4.621, 13.658], [2.564, 3.687, 10.64], [2.373, 5.671, 13.849], [9.955, 2.409, 19.175], [1.545, 0.109, 22.631], [10.289, 8.214, 24.641], [8.696, 6.319, 18.93], [6.856, 7.607, 19.365], [3.292, 1.525, 23.114], [0.069, 10.432, 16.84], [10.243, 1.269, 20.948], [6.794, 0.156, 24.586], [3.22, 1.569, 21.017], [10.29, 6.774, 23.118], [6.76, 9.199, 20.806], [2.576, 3.581, 19.71], [8.593, 5.151, 20.532], [5.041, 7.888, 22.827], [3.189, 9.45, 20.511], [10.242, 7.59, 19.061], [4.308, 1.591, 18.959], [5.042, 9.362, 24.216], [8.553, 5.36, 22.632], [3.292, 0.156, 24.587], [8.538, 7.886, 22.83], [9.384, 6.406, 15.602], [8.832, 0.777, 18.752], [7.11, 6.497, 21.014], [6.788, 8.214, 24.644], [5.041, 2.64, 22.824], [6.793, 5.405, 24.586], [5.042, 4.111, 24.215], [1.562, 5.226, 20.542], [5.229, 8.327, 15.436], [10.294, 5.405, 24.591], [3.292, 5.407, 24.589], [3.292, 8.216, 24.642], [8.553, 0.108, 22.632], [1.544, 5.359, 22.632], [10.294, 0.154, 24.589], [8.685, 9.71, 17.243], [10.287, 6.451, 20.958], [8.542, 2.637, 22.829], [5.029, 8.525, 19.14], [10.38, 9.152, 20.563], [2.623, 0.082, 16.797], [1.541, 7.887, 22.831], [9.769, 7.964, 17.0], [1.408, 10.382, 20.571], [3.29, 6.776, 23.116], [6.789, 6.776, 23.118], [1.542, 9.361, 24.217], [7.017, 8.07, 17.229], [5.106, 0.862, 15.819], [8.913, 4.422, 15.908], [5.046, 0.113, 22.631], [10.294, 2.964, 24.639], [8.542, 9.36, 24.216], [6.79, 2.966, 24.64], [1.545, 2.637, 22.827], [1.544, 4.11, 24.216], [8.465, 10.342, 20.555], [3.294, 2.965, 24.641], [8.492, 8.86, 19.097], [3.182, 7.688, 19.243], [6.791, 1.527, 23.116], [3.138, 6.59, 20.89], [6.732, 1.223, 20.675], [8.545, 4.111, 24.216], [5.127, 10.275, 20.325], [5.009, 3.432, 20.304], [6.323, 2.526, 18.834], [10.293, 1.524, 23.115], [5.043, 5.361, 22.63], [8.085, 3.408, 19.478], [5.038, 3.96, 17.647], [10.417, 4.008, 20.324], [6.295, 0.372, 18.122], [0.719, 3.642, 15.066], [10.441, 5.886, 14.135], [3.91, 10.01, 15.354], [2.405, 1.789, 14.539], [10.373, 4.084, 16.294], [1.443, 6.527, 19.009], [1.402, 10.415, 17.582], [5.793, 6.0, 16.335], [6.356, 0.91, 16.581], [6.079, 5.819, 18.812], [6.918, 2.323, 16.905], [1.508, 9.076, 18.505], [3.843, 6.268, 17.892], [5.133, 5.458, 17.673], [3.753, 2.64, 19.986], [0.36, 5.432, 16.836], [7.537, 7.144, 15.033], [10.466, 2.968, 17.338], [7.532, 0.1, 15.928], [6.326, 7.489, 15.928], [1.216, 0.972, 18.788]]}, "structure_after_r2SCAN": {"cell_angstrom": [10.5, 10.5, 30.0], "elements": "O O O O O Si Si O Si Si Si Si O O O O O O Si O O O Si O Si Si O Si Si O O O O O O Si O O O O Si O O O O Si Si Si O O O Si Si Si O O O O O O O Si O O O Si O O Si Si O O Hf O O O Hf Hf O O O O Hf O O Hf O O Hf O Hf O O O Hf O O O O O Hf Hf O O O O O O O Hf O O O O O O O Hf Hf Hf Hf O O O O O Hf O O Hf Hf O O Hf Hf O O Hf Hf O Hf Hf O O O O O O O Li Li P O P O P O O O O P P O O O O P O", "tags": "000111011101001011000011101100111010001100010100101011000010011110001111122112112121112111222211122221122222211211121122211122222212112112111221111111111111111111111111", "positions_angstrom": [[0.65, 7.372, 8.809], [7.923, 1.244, 9.038], [8.606, 9.774, 6.025], [2.234, 3.213, 13.243], [2.789, 9.869, 11.116], [7.995, 6.56, 10.158], [7.054, 9.508, 6.468], [6.814, 6.57, 11.266], [8.256, 2.784, 9.351], [5.664, 5.594, 11.836], [3.577, 5.791, 7.4], [3.293, 9.69, 12.668], [9.646, 9.429, 8.333], [1.666, 3.479, 5.473], [8.921, 7.863, 10.311], [0.365, 2.667, 7.571], [0.419, 4.413, 12.146], [2.602, 6.234, 11.338], [6.63, 6.561, 7.203], [2.725, 1.775, 7.095], [2.504, 6.864, 6.801], [7.392, 6.573, 8.648], [2.524, 2.544, 11.784], [1.35, 1.457, 11.465], [7.074, 3.095, 12.008], [6.426, 0.661, 8.775], [5.61, 0.522, 10.148], [9.588, 4.056, 11.351], [10.016, 9.482, 6.765], [9.395, 3.806, 5.7], [9.666, 2.954, 10.146], [8.971, 5.338, 10.576], [4.915, 9.986, 12.486], [0.58, 0.2, 6.582], [6.52, 1.63, 12.396], [1.262, 1.297, 7.584], [8.175, 3.65, 8.013], [7.003, 2.709, 5.774], [7.068, 3.26, 10.381], [4.789, 5.069, 10.582], [0.353, 3.848, 6.424], [1.536, 0.612, 9.013], [5.041, 6.431, 7.492], [4.004, 1.882, 11.78], [3.737, 4.37, 6.654], [3.136, 6.624, 12.825], [5.783, 1.675, 6.083], [3.136, 2.977, 6.089], [8.6, 3.385, 12.477], [4.432, 2.27, 5.356], [2.75, 0.114, 13.829], [7.929, 3.869, 6.427], [3.19, 5.094, 10.344], [1.479, 0.119, 10.546], [6.676, 9.743, 8.041], [6.801, 7.912, 6.298], [5.627, 1.62, 7.718], [6.175, 0.134, 5.641], [4.737, 6.366, 12.901], [0.434, 5.36, 7.041], [0.163, 8.031, 6.348], [10.176, 8.498, 9.534], [0.332, 9.482, 10.638], [6.203, 4.295, 12.638], [2.927, 8.172, 13.134], [0.928, 6.899, 7.254], [2.892, 5.455, 8.831], [7.207, 5.324, 6.316], [5.261, 0.855, 11.693], [1.148, 4.57, 13.608], [2.543, 3.648, 10.609], [2.353, 5.658, 13.86], [9.937, 2.259, 19.075], [1.513, -0.075, 22.553], [10.258, 8.03, 24.563], [8.658, 6.163, 18.857], [6.828, 7.447, 19.29], [3.261, 1.342, 23.036], [0.014, 10.307, 16.798], [10.207, 1.102, 20.88], [6.762, -0.028, 24.508], [3.178, 1.414, 20.947], [10.259, 6.59, 23.039], [6.729, 9.045, 20.723], [2.543, 3.422, 19.646], [8.572, 4.995, 20.446], [5.009, 7.705, 22.749], [3.159, 9.294, 20.44], [10.206, 7.427, 18.915], [4.277, 1.433, 18.899], [5.01, 9.178, 24.138], [8.521, 5.176, 22.554], [3.26, -0.027, 24.509], [8.507, 7.702, 22.752], [9.275, 6.303, 15.484], [8.785, 0.642, 18.687], [7.078, 6.326, 20.944], [6.756, 8.031, 24.566], [5.01, 2.456, 22.746], [6.761, 5.221, 24.508], [5.01, 3.928, 24.136], [1.522, 5.078, 20.458], [5.118, 8.218, 15.468], [10.263, 5.222, 24.513], [3.26, 5.223, 24.511], [3.261, 8.033, 24.564], [8.521, -0.075, 22.554], [1.512, 5.175, 22.554], [10.262, -0.03, 24.511], [8.622, 9.583, 17.163], [10.259, 6.279, 20.887], [8.51, 2.454, 22.751], [4.995, 8.363, 19.069], [10.359, 8.976, 20.468], [2.576, -0.012, 16.72], [1.509, 7.703, 22.752], [9.701, 7.849, 16.913], [1.368, 10.216, 20.482], [3.258, 6.593, 23.038], [6.758, 6.592, 23.039], [1.51, 9.178, 24.138], [6.968, 7.907, 17.172], [5.044, 0.764, 15.773], [8.853, 4.3, 15.794], [5.015, -0.071, 22.553], [10.262, 2.781, 24.56], [8.51, 9.177, 24.138], [6.758, 2.782, 24.562], [1.513, 2.453, 22.749], [1.512, 3.927, 24.138], [8.438, 10.182, 20.469], [3.262, 2.781, 24.563], [8.463, 8.709, 19.019], [3.147, 7.529, 19.172], [6.759, 1.344, 23.038], [3.103, 6.431, 20.826], [6.704, 1.058, 20.615], [8.513, 3.927, 24.138], [5.1, 10.113, 20.218], [4.969, 3.273, 20.249], [6.296, 2.388, 18.757], [10.261, 1.34, 23.036], [5.011, 5.178, 22.552], [8.053, 3.245, 19.42], [4.994, 3.803, 17.583], [10.394, 3.848, 20.224], [6.263, 0.24, 18.057], [0.715, 3.606, 15.031], [10.411, 5.831, 14.103], [3.849, 9.904, 15.274], [2.416, 1.739, 14.473], [10.31, 4.011, 16.216], [1.416, 6.38, 18.945], [1.364, 10.287, 17.503], [5.726, 5.859, 16.263], [6.308, 0.785, 16.501], [6.07, 5.654, 18.726], [6.885, 2.189, 16.84], [1.483, 8.942, 18.416], [3.808, 6.093, 17.863], [5.1, 5.3, 17.605], [3.721, 2.483, 19.919], [0.225, 5.358, 16.818], [7.419, 7.056, 14.929], [10.393, 2.877, 17.255], [7.47, -0.033, 15.85], [6.238, 7.362, 15.866], [1.181, 0.838, 18.722]]}, "run_times": ["melt and quench of 2 cells with the learned potential PET-MAD, 64 runs (168 atoms): 2,181 to 4,657 s each on 4 vCPUs (AMD EPYC, Intel Xeon).", "r²SCAN relaxation, 128 runs (168 atoms): 106 to 568 s each on 16 vCPUs (AMD EPYC, Intel Xeon).", "HSE06 single point, 4 runs (168 atoms): 390 to 736 s each on 16 vCPUs (AMD EPYC, Intel Xeon)."]}